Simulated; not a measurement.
{"formula": "GaGeI", "space_group": "Cmcm", "property": "refractive index and optical absorption", "method": {"name": "r²SCAN+rVV10 by independent particles, moved to HSE06's gap, without excitons, local fields, phonons or spin–orbit coupling", "program": "dft", "known_error": "In our tests on 54 crystals with direct gaps over 1.2 eV, it missed the refractive index measured below the gap by 3% on average, while Abbe numbers were about a quarter too high, and absorption near the edge was often only half the measured."}, "notes": ["Local fields would lower the index and the absorption most for light polarised perpendicular to its layers. In our tests on four layered semiconductors, that index less the one within the layers was 0.2 to 0.6 too high, so a large birefringence may be half the real one, and a small one many times too small or of the wrong sign. If p, d or f levels of I form a band edge, spin–orbit coupling mixes them, which can shrink the spread between polarisations.", "The onsets share the error of HSE06's gap. In our tests on 31 oxides and halides of Zn, Cd, Ga, In, Ge, Sn or Sb, HSE06's gap was nearly always narrower than the measured one, by 0.55 eV on average.", "Coordinates of k are in the reciprocal axes of the conventional cell."], "caution": "The crystal's structure or ground state is in some doubt; see the notes after the results.", "structure": {"cell": {"a": 4.257, "b": 21.024, "c": 4.009}, "sites": [["Ga", "4c", 0, 0.0907, 0.25], ["Ge", "4c", 0, 0.5343, 0.25], ["I", "4c", 0, 0.8218, 0.25]], "relaxed_in": "r²SCAN+rVV10", "starting_structure": "a calculated one from the Open Quantum Materials Database"}, "values": {"refractive_index_at_long_wavelengths": 3.02, "electronic_permittivity": 9.15, "refractive_index_at_589_nm": 2.92, "refractive_index_at_589_nm_by_polarisation": {"along a": 2.85, "along b": 3.13, "along c": 3.18}, "birefringence_at_long_wavelengths": 0.604, "birefringence_at_589_nm": 0.325, "abbe_number": null, "onset_of_direct_absorption_at_1_per_μm_eV": 0.97, "onset_above_band_gap_eV": 0.08, "onset_of_direct_absorption_at_10_per_μm_eV": 1.7, "direct_absorption_at_589_nm_per_μm": 14, "efficiency_of_an_ideal_solar_cell_0.5_μm_thick_by_direct_absorption_percent": 26.3}, "ground_state": {"method": "r²SCAN+rVV10", "program": "dft", "energy_above_hull_meV_per_atom": 0, "magnetic_order": "none"}, "notes_on_the_results": {"notes": ["Every transition is moved up by 0.37 eV, which makes the least direct gap 0.92 eV, as in HSE06. The band gap in HSE06 is 0.89 eV, and without phonons nothing is absorbed between the two.", "The transition across r²SCAN+rVV10's least direct gap, at the zone-boundary point k = (0, 1, 0), is allowed: its Kane energy 2|p|²/m is 3.29 eV, as a mean over polarisations (9.9 along a, 0.00 along b and 0.00 along c).", "Some polarisation reaches 1 per μm at 0.93 eV, and at 2.57 eV all of them do, a spread of 1.65 eV. By axis, it is first reached at 0.93 eV along a, 2.30 eV along b and 2.57 eV along c.", "Up to 8 eV, the mean ε₂, smoothed by 0.1 eV, has peaks of 5.1 at 1.9 eV and 13 at 4.6 eV.", "Light of 589 nm lies above the direct gap, so the index there is the real part of a complex one, which we haven't tested and which can change fast with the wavelength. The mean index doesn't rise from 656 nm to 486, where it is 3.21 and 3.20, so it has no Abbe number.", "Sunlight (AM1.5G) offers 52.1 mA/cm² above the band gap of 0.89 eV, of which a film 500 nm thick on a mirror, with no reflection at its front, absorbs 47.4. With only the radiative loss of a perfect absorber with that gap, a film's efficiency would be 26.3%.", "The remaining notes are on the crystal's structure and ground state.", "In r²SCAN+rVV10, a gap as narrow as this crystal's is often half the real one, or less."]}, "run_times": {"this_property": ["HSE06 single point with band energies (6 atoms, 100 k-points, bands at 4 k-points): 15 s on 16 vCPUs (AMD EPYC).", "r²SCAN+rVV10 single point with independent-particle optics (6 atoms, 243 k-points, 77 bands, k·p interpolation between the k-points): 47 s on 4 vCPUs (Intel Xeon).", "r²SCAN+rVV10 single point with independent-particle optics (6 atoms, 243 k-points, 1 k-point for the optics, 11 empty bands): 25 s on 4 vCPUs (Intel Xeon).", "Together these used 8.8 vCPU-minutes."]}}